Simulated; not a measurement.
{"title": "The residual resistivity of Cu (fcc) with Al on sites of Cu, 5.8 for each 100 of all its sites", "composition, at.%": {"Cu": 94.2, "Al": 5.8}, "the perfect crystal": "Cu (fcc), Fm-3m (225)", "series": ["The residual resistivity of Cu (fcc) with Al on sites of Cu", "The residual resistivity of Cu (fcc) with defects, about 6 for each 100 of all the crystal's sites", "The residual resistivity of metals with Al on sites of the host, about 6 for each 100 of all the crystal's sites"], "method": "The Kubo–Greenwood formula, summed by our own script on the levels and velocities of plane-wave PAW DFT in VASP 6.6.1, in r²SCAN, PBEsol and LDA, all on structures that PBEsol relaxed at 400 eV on 2×2×2 k-points. Each method has one self-consistent run on each cell, on 8 other inequivalent k-points, at 400 eV, with a Gaussian smearing of 0.1 eV and the PBE PAW datasets Al and Cu. The runs have no spin, and no moments were tried. A periodic cell conducts perfectly by itself, so each one's conductivity, as a mean over directions, was summed with an added scattering rate η of 0.1 to 0.5 eV (a Lorentzian's half width), and fitted to 1/(ρ + aη) + cη. The result is the cells' mean ρ, and the extrapolation is our own. The atoms are at rest, so it leaves out phonons, as well as grain boundaries, surfaces, spin–orbit coupling and localisation beyond the cell.", "structures found by": "Three supercells of different shapes each had 208 Cu sites. In each, 12 random Cu atoms were replaced by Al. Each cell was shaken and relaxed on the learned potential PET-MAD, and PBEsol then relaxed its atoms and its cell. The disorder is frozen in, and wasn't annealed. We didn't calculate whether the crystal would hold so much, or would hold it in this form, so a real film may instead have other defects, clusters or a second phase.", "our tests": "We compared about 680 of our results with about 3 defects for each 100 sites, in PBEsol, with the dilute limit by another method and program, which they needn't match exactly. In hosts with ample carriers, about 530 defects with no spin gave a median of 0.99 times that limit, with four fifths between 0.78 and 1.22 times, and all between 0.3 and 2.5. Another 70 weak scatterers, whose limit is under 5 µΩ·cm, gave 0.8 to 2.3 times, and 34 that were run with spin 0.2 to 1.9. In semimetals and other hosts with few carriers, 46 gave 0.1 to 3.3 times. That leaves out the cases that we call unresolved and ten whose guests lay in another place, and no larger amount was compared. The functionals share these errors, so their spread is no bound on them.", "lab check": "This method narrowly passed its lab check on crystals. r²SCAN (or PBEsol, for three with moments) was off by a factor of 1.32 on average, where our limit for passing is 1.35, against the measured residual resistivities of 21 crystals with 2 to 26% of vacancies or solutes. It gave 0.6 to 1.3 times the measured value, but 3.5 times for one nitride whose perfect crystal is unstable. It put in the right order all ten pairs that differ only in amount, and whose measured values differ by over 20%. None had interstitials or exchanged atoms, and none was of NiAl, TiN, Ru, Mo, Rh or Ir.", "results": {"r²SCAN": {"the residual resistivity, in µΩ·cm": 5.2, "the same from each cell alone, µΩ·cm": [5.0, 5.2, 5.5], "the same from η of 0.2 to 0.6 eV, µΩ·cm": 5.7, "the same for the perfect crystal, which should give zero, µΩ·cm": 0.0, "states at the Fermi level, per eV and atom": 0.27, "the perfect crystal's states there": 0.29}, "PBEsol": {"the residual resistivity, in µΩ·cm": 4.8, "the same from each cell alone, µΩ·cm": [4.6, 4.8, 5.1], "the same from η of 0.2 to 0.6 eV, µΩ·cm": 5.3, "the same for the perfect crystal, which should give zero, µΩ·cm": 0.0, "states at the Fermi level, per eV and atom": 0.29, "the perfect crystal's states there": 0.31}, "LDA": {"the residual resistivity, in µΩ·cm": 4.8, "the same from each cell alone, µΩ·cm": [4.5, 4.8, 5.1], "the same from η of 0.2 to 0.6 eV, µΩ·cm": 5.2, "the same for the perfect crystal, which should give zero, µΩ·cm": 0.0, "states at the Fermi level, per eV and atom": 0.29, "the perfect crystal's states there": 0.31}}, "the methods' range, as % of their mean": 8, "the resistivity over the number of defects for each 100 of all the sites, µΩ·cm": {"r²SCAN": 0.9, "PBEsol": 0.83, "LDA": 0.83}, "each element's rough share of the states at the Fermi level within the atoms' spheres, in r²SCAN, %": {"Cu": 98, "Al": 2}, "the relaxed cells, in PBEsol": {"density, g/cm³": 8.9, "the perfect crystal's density, g/cm³": 9.37, "swelling over the perfect crystal with as many sites, % by volume (unsure by 0.5 points or more)": 1.7, "the largest principal strain of any cell against the perfect crystal, at equal volumes, % (unsure by up to 2 points)": 0.4, "rms move of the atoms from their sites, Å": 0.03, "shortest and typical distance from an atom of the first element to the nearest of the second, Å": {"Al–Al": [2.7, 3.28], "Al–Cu": [2.46, 2.51], "Cu–Cu": [2.49, 2.51]}}, "the first cell": {"vectors, Å": [[3.586, -8.912, 8.955], [3.58, -7.131, -10.744], [12.57, 5.36, 0.005]], "atoms, Å": [["Al", 16.17, -10.68, -1.78], ["Al", 8.96, -7.12, -5.37], ["Al", 10.7, -10.64, -0.1], ["Al", 14.37, -7.11, 0.01], ["Al", 12.65, -10.64, 1.85], ["Al", 7.11, -3.65, -7.11], ["Al", 5.38, -8.92, -3.58], ["Al", 14.35, 0.02, -3.57], ["Al", 14.35, 0.0, 0.01], ["Al", 7.18, -1.76, -1.79], ["Al", 7.11, -3.56, 3.52], ["Al", 9.03, -3.57, 5.44], ["Cu", 16.14, -3.56, -8.94], ["Cu", 16.15, -5.34, -7.17], ["Cu", 16.15, -7.12, -5.38], ["Cu", 14.39, -10.7, -3.56], ["Cu", 16.16, -8.89, -3.59], ["Cu", 17.95, -7.12, -3.59], ["Cu", 14.35, -12.49, -1.77], ["Cu", 17.96, -8.89, -1.79], ["Cu", 10.77, -5.34, -8.95], ["Cu", 12.57, -3.57, -8.94], ["Cu", 14.37, -1.78, -8.93], ["Cu", 8.94, -8.89, -7.19], ["Cu", 10.78, -7.13, -7.17], ["Cu", 12.57, -5.36, -7.16], ["Cu", 14.35, -3.57, -7.16], ["Cu", 8.94, -10.7, -5.37], ["Cu", 10.77, -8.93, -5.37], ["Cu", 12.56, -7.13, -5.37], ["Cu", 14.36, -5.35, -5.38], ["Cu", 16.14, -3.57, -5.38], ["Cu", 8.95, -12.49, -3.59], ["Cu", 10.74, -10.7, -3.56], ["Cu", 12.56, -8.89, -3.56], ["Cu", 14.36, -7.11, -3.58], ["Cu", 16.15, -5.35, -3.58], ["Cu", 8.94, -14.27, -1.79], ["Cu", 10.74, -12.5, -1.81], ["Cu", 12.57, -10.69, -1.81], ["Cu", 14.36, -8.89, -1.8], ["Cu", 16.17, -7.11, -1.79], ["Cu", 14.37, -10.69, 0.0], ["Cu", 16.18, -8.89, 0.02], ["Cu", 17.96, -7.11, 0.02], ["Cu", 5.35, -7.13, -8.96], ["Cu", 7.15, -5.36, -8.97], ["Cu", 8.94, -3.54, -8.93], ["Cu", 5.36, -8.91, -7.17], ["Cu", 7.14, -7.12, -7.18], ["Cu", 8.98, -5.36, -7.18], ["Cu", 10.79, -3.57, -7.16], ["Cu", 12.58, -1.78, -7.15], ["Cu", 14.37, 0.01, -7.15], ["Cu", 5.38, -10.71, -5.4], ["Cu", 7.16, -8.92, -5.39], ["Cu", 10.78, -5.34, -5.37], ["Cu", 12.57, -3.57, -5.37], ["Cu", 14.36, -1.79, -5.37], ["Cu", 7.16, -10.71, -3.6], ["Cu", 8.96, -8.91, -3.58], ["Cu", 10.77, -7.11, -3.58], ["Cu", 12.57, -5.35, -3.58], ["Cu", 14.36, -3.58, -3.58], ["Cu", 7.16, -12.48, -1.8], ["Cu", 8.92, -10.69, -1.82], ["Cu", 10.75, -8.87, -1.82], ["Cu", 12.56, -7.11, -1.79], ["Cu", 14.36, -5.33, -1.79], ["Cu", 16.15, -3.57, -1.77], ["Cu", 7.15, -14.26, 0.0], ["Cu", 8.94, -12.49, -0.01], ["Cu", 12.56, -8.91, -0.01], ["Cu", 16.17, -5.32, 0.02], ["Cu", 14.4, -8.88, 1.81], ["Cu", 16.18, -7.09, 1.82], ["Cu", 3.56, -7.15, -7.16], ["Cu", 5.33, -5.37, -7.16], ["Cu", 5.35, -7.13, -5.37], ["Cu", 7.14, -5.37, -5.34], ["Cu", 8.98, -3.57, -5.36], ["Cu", 10.81, -1.78, -5.34], ["Cu", 12.58, 0.02, -5.37], ["Cu", 7.16, -7.12, -3.56], ["Cu", 8.97, -5.33, -3.57], ["Cu", 10.78, -3.57, -3.57], ["Cu", 12.57, -1.79, -3.57], ["Cu", 5.39, -10.71, -1.78], ["Cu", 7.17, -8.9, -1.78], ["Cu", 8.96, -7.11, -1.79], ["Cu", 10.77, -5.35, -1.79], ["Cu", 12.56, -3.57, -1.78], ["Cu", 14.35, -1.81, -1.78], ["Cu", 7.17, -10.69, 0.01], ["Cu", 8.94, -8.88, 0.0], ["Cu", 10.76, -7.12, 0.0], ["Cu", 12.55, -5.33, 0.01], ["Cu", 14.36, -3.57, 0.02], ["Cu", 7.17, -12.47, 1.8], ["Cu", 8.96, -10.68, 1.79], ["Cu", 10.76, -8.9, 1.79], ["Cu", 12.56, -7.12, 1.81], ["Cu", 14.36, -5.33, 1.81], ["Cu", 16.16, -3.56, 1.8], ["Cu", 12.57, -8.88, 3.61], ["Cu", 14.37, -7.11, 3.6], ["Cu", 16.16, -5.32, 3.59], ["Cu", 3.58, -5.35, -5.37], ["Cu", 5.34, -3.56, -5.34], ["Cu", 7.17, -1.78, -5.36], ["Cu", 3.57, -7.15, -3.57], ["Cu", 5.36, -5.34, -3.57], ["Cu", 7.17, -3.57, -3.58], ["Cu", 8.99, -1.78, -3.58], ["Cu", 10.79, 0.01, -3.58], ["Cu", 12.57, 1.82, -3.58], ["Cu", 5.37, -7.13, -1.78], ["Cu", 7.16, -5.34, -1.78], ["Cu", 8.98, -3.57, -1.78], ["Cu", 10.78, -1.78, -1.79], ["Cu", 12.55, 0.01, -1.78], ["Cu", 5.39, -8.91, 0.01], ["Cu", 7.16, -7.12, 0.0], ["Cu", 8.97, -5.35, 0.0], ["Cu", 10.77, -3.57, 0.0], ["Cu", 12.55, -1.8, 0.01], ["Cu", 5.39, -10.67, 1.8], ["Cu", 7.18, -8.89, 1.8], ["Cu", 8.97, -7.12, 1.8], ["Cu", 10.76, -5.35, 1.8], ["Cu", 12.56, -3.57, 1.8], ["Cu", 14.35, -1.8, 1.8], ["Cu", 7.17, -10.67, 3.59], ["Cu", 8.97, -8.9, 3.58], ["Cu", 10.76, -7.12, 3.59], ["Cu", 12.57, -5.35, 3.59], ["Cu", 14.35, -3.56, 3.59], ["Cu", 12.58, -7.12, 5.38], ["Cu", 14.36, -5.33, 5.37], ["Cu", 16.15, -3.55, 5.37], ["Cu", 5.39, -12.45, 3.59], ["Cu", 3.58, -3.54, -3.56], ["Cu", 5.37, -1.76, -3.58], ["Cu", 7.18, 0.03, -3.58], ["Cu", 3.59, -5.35, -1.78], ["Cu", 5.36, -3.56, -1.78], ["Cu", 9.0, 0.02, -1.79], ["Cu", 10.79, 1.8, -1.79], ["Cu", 12.57, 3.59, -1.79], ["Cu", 3.59, -7.15, 0.01], ["Cu", 5.37, -5.34, 0.0], ["Cu", 7.17, -3.56, 0.0], ["Cu", 8.99, -1.77, 0.0], ["Cu", 10.78, 0.01, 0.01], ["Cu", 12.56, 1.8, 0.01], ["Cu", 5.37, -7.13, 1.79], ["Cu", 7.17, -5.36, 1.77], ["Cu", 8.98, -3.57, 1.77], ["Cu", 10.77, -1.78, 1.8], ["Cu", 12.56, 0.0, 1.8], ["Cu", 5.39, -8.9, 3.58], ["Cu", 7.17, -7.12, 3.59], ["Cu", 8.97, -5.33, 3.59], ["Cu", 10.78, -3.57, 3.58], ["Cu", 12.56, -1.78, 3.59], ["Cu", 14.36, 0.0, 3.57], ["Cu", 5.38, -10.67, 5.37], ["Cu", 7.17, -8.89, 5.37], ["Cu", 8.96, -7.12, 5.37], ["Cu", 10.79, -5.36, 5.38], ["Cu", 12.57, -3.56, 5.37], ["Cu", 14.36, -1.77, 5.37], ["Cu", 10.78, -7.13, 7.17], ["Cu", 12.58, -5.35, 7.17], ["Cu", 14.37, -3.55, 7.15], ["Cu", 1.78, -3.54, -1.79], ["Cu", 3.58, -1.76, -1.79], ["Cu", 5.38, 0.03, -1.78], ["Cu", 3.57, -3.55, -0.01], ["Cu", 5.37, -1.76, 0.0], ["Cu", 7.19, 0.03, 0.0], ["Cu", 9.0, 1.78, 0.01], ["Cu", 10.79, 3.57, 0.01], ["Cu", 3.58, -5.36, 1.79], ["Cu", 5.34, -3.56, 1.76], ["Cu", 7.18, -1.76, 1.76], ["Cu", 8.99, 0.0, 1.79], ["Cu", 10.78, 1.78, 1.8], ["Cu", 3.58, -7.14, 3.58], ["Cu", 5.36, -5.36, 3.57], ["Cu", 8.98, -1.8, 3.58], ["Cu", 10.77, 0.0, 3.58], ["Cu", 5.37, -7.13, 5.37], ["Cu", 7.17, -5.34, 5.38], ["Cu", 10.79, -1.76, 5.38], ["Cu", 5.37, -8.9, 7.16], ["Cu", 7.16, -7.13, 7.16], ["Cu", 8.98, -5.37, 7.18], ["Cu", 1.78, -1.77, 0.0], ["Cu", 3.57, 0.01, 0.0], ["Cu", 5.38, 1.79, 0.01], ["Cu", 1.79, -3.56, 1.79], ["Cu", 3.57, -1.76, 1.78], ["Cu", 5.38, 0.01, 1.78], ["Cu", 3.58, -3.56, 3.56], ["Cu", 3.58, -5.36, 5.35], ["Cu", 3.58, -7.13, 7.15], ["Cu", 16.14, -3.55, 8.95]]}, "run_times": ["relaxations with the learned potential PET-MAD, and not DFT, 4 runs (208 atoms): 42 to 46 s each on 4 vCPUs (AMD EPYC).", "PBEsol relaxation, in VASP, 4 runs (208 atoms): 903 to 2,876 s each on 32 vCPUs (AMD EPYC, Intel Xeon).", "r²SCAN single point with optical matrix elements, in VASP, 6 runs (208 atoms): 2,275 to 5,697 s each on 32 vCPUs (AMD EPYC, Intel Xeon).", "PBEsol single point with optical matrix elements, in VASP, 6 runs (208 atoms): 2,002 to 3,487 s each on 32 vCPUs (AMD EPYC, Intel Xeon).", "LDA single point with optical matrix elements, in VASP, 6 runs (208 atoms): 2,277 to 3,704 s each on 32 vCPUs (AMD EPYC, Intel Xeon)."]}